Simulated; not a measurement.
{"formula": "C34H22S4", "space_group": "C2/m", "property": "Bader charges", "method": {"name": "r²SCAN+rVV10, with Bader's analysis of the density", "program": "our DFT code", "known_error": "In our tests on over 100 crystals, our DFT code's and VASP's mean charges of an element differed by 0.01 e in the median, and by about 0.3 e at most, in perchlorates, where our DFT code's match a calculation with all the electrons."}, "notes": ["Sites are numbered by element in the order of the structure's list, and are given only where an element's atoms differ by 0.05 e or more.", "A Bader charge is not an oxidation state: in a salt it's usually smaller, and in an alloy it also counts how the atoms share the space.", "Our own script averages the atoms' charges, and gives any maximum of the density on a bond between two like atoms of a non-metal or metalloid to those atoms."], "caution": "The crystal's structure or ground state is in some doubt; see the notes after the results.", "structure": {"cell": {"a": 10.385, "b": 20.991, "c": 6.042, "beta": 100.13}, "sites": [["C", "4g", 0, 0.1089, 0], ["C", "4g", 0, 0.2421, 0], ["C", "4g", 0, 0.3132, 0], ["C", "8j", 0.073, 0.3432, 0.1887], ["C", "8j", 0.0688, 0.142, 0.8588], ["C", "8j", 0.0694, 0.2082, 0.8603], ["C", "8j", 0.1419, 0.3125, 0.3815], ["C", "8j", 0.1831, 0.4185, 0.4921], ["C", "8j", 0.201, 0.3533, 0.5464], ["C", "8j", 0.2323, 0.467, 0.6427], ["H", "4g", 0, 0.0573, 0], ["H", "8j", 0.1226, 0.1165, 0.7482], ["H", "8j", 0.1241, 0.2342, 0.7525], ["H", "8j", 0.1435, 0.2612, 0.3952], ["H", "8j", 0.2186, 0.0532, 0.1994], ["H", "8j", 0.256, 0.3387, 0.7079], ["S", "8j", 0.0904, 0.4256, 0.2232]], "relaxed_in": "r²SCAN+rVV10", "starting_structure": "a measured one from the Crystallography Open Database"}, "values": {"mean_charges_e": {"C": -0.06, "H": 0.06, "S": 0.21}, "charges_of_unlike_sites_e": {"C1": -0.05, "C2": -0.02, "C3": 0.05, "C4": -0.2, "C5": -0.04, "C6": -0.05, "C7": -0.02, "C8": -0.21, "C9": -0.02, "C10": 0.0}, "mean_basin_volumes_Å3": {"C": 11.1, "H": 6.5, "S": 23.8}}, "ground_state": {"method": "r²SCAN+rVV10", "program": "our DFT code", "energy_above_hull_meV_per_atom": 201, "magnetic_order": "none"}, "notes_on_the_results": {"notes": ["The basins leave out 5% of the cell, where the density is under 0.001 electrons per bohr³.", "The remaining notes are on the crystal's structure and ground state.", "In our tests on crystals of molecules, so narrow a gap in r²SCAN+rVV10 was typically 25 to 40% narrower than HSE06's, which may itself be too narrow."]}, "run_times": {"this_property": ["Our DFT code, r²SCAN+rVV10 single point with Bader charges (60 atoms, 60 k-points): 31 s on 16 vCPUs (AMD EPYC)."]}}